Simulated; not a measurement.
{"formula": "AgMgGaF6", "space_group": "P-31c", "property": "effective masses", "method": {"name": "r²SCAN without spin–orbit coupling or phonons, as the bare bands' conductivity masses, averaged over each edge's carriers at 300 K", "program": "The DFT code and BoltzTraP2 26.3.1", "known_error": "We have no test on bands as narrow as its holes', whose masses depend strongly on the functional, and whose real carriers often hop as small polarons, while in our tests the electrons' masses of 12 semiconductors were 8% off HSE06's."}, "notes": ["A carrier's mass is the harmonic mean over directions.", "The distance to the next band is the least at one k-point, among the states within 0.1 eV of the edge.", "Spin–orbit coupling splits a degenerate valence top, and can make the holes' density-of-states mass lighter.", "The remaining notes are on the crystal's structure and ground state.", "r²SCAN puts Cu's and Ag's filled d levels too high, so such a compound's gap is typically 1 to 2 eV too narrow, and can close."], "structure": {"cell": {"a": 5.202, "c": 10.284}, "sites": [["Ag", "2b", 0, 0, 0], ["Mg", "2c", "1/3", "2/3", 0.25], ["Ga", "2d", "2/3", "1/3", 0.25], ["F", "12i", 0.0132, 0.3806, 0.6482]], "relaxed_in": "r²SCAN", "starting_structure": "a calculated one from the Alexandria database"}, "values": {"electron_mass_mₑ": 0.54, "electron_masses_by_direction_mₑ": {"in the ab plane": 0.55, "along c": 0.54}, "electron_density_of_states_mass_mₑ": 0.54, "effective_density_of_conduction_states_at_300_K_per_cm3": 1e+19, "conduction_bottom_at": "Γ", "distance_to_the_next_conduction_band_eV": 1.37, "hole_mass_mₑ": 6.1, "hole_masses_by_direction_mₑ": {"in the ab plane": 7.6, "along c": 4.3}, "hole_density_of_states_mass_mₑ": 20, "effective_density_of_valence_states_at_300_K_per_cm3": 2.3e+21, "valence_top_at": "Γ", "distance_to_the_next_valence_band_eV": 0.0}, "ground_state": {"method": "r²SCAN", "program": "dft", "energy_above_hull_meV_per_atom": 28, "magnetic_order": "none"}, "notes_on_the_results": {"notes": ["Two bands meet at the valence top."]}, "run_times": {"this_property": ["r²SCAN single point with band energies (18 atoms, 48 k-points, bands at 35 k-points): 17 s on 4 vCPUs (AMD EPYC).", "r²SCAN single point with band energies, 4 runs (18 atoms, 48 k-points): from 11 s (bands at 198 k-points) to 22 s (bands at 256 k-points) on 16 vCPUs (AMD EPYC), summing to 68 s.", "BoltzTraP2, band interpolation and Boltzmann transport (18 atoms, 5 bands, 461 irreducible k-points): 5 s on 4 vCPUs (AMD EPYC).", "Together these used 20 vCPU-minutes."]}}